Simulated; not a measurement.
{"formula": "ScCrAs2", "space_group": "R-3m", "property": "optical response and colour of a metal", "method": {"name": "r²SCAN", "program": "dft", "known_error": "In our tests on 21 metals, its reflectance near 633 nm missed the measured one by 4 percentage points in the median, but by 19 to 28 in copper, TiN and AuAl₂, and in an earlier test by 38 in VN."}, "notes": ["The spectrum is that of independent particles, without local fields or spin–orbit coupling. The free electrons' damping isn't calculated, but taken as 0.1 eV. The transitions between bands are smeared by 0.1 eV, and their lifetimes, which would smooth peaks and dips, are left out.", "A reflectance is a flat surface's at normal incidence, and the colour is that of its mirror reflection in daylight. They and ε are means over polarisations. The film is free-standing and has that mean ε, and the sunlight is AM1.5G. The sphere is far smaller than the wavelength, and a value for a range is a mean over photon energy.", "These are the figures of the magnetic order that is given, and can change much with that order. The plasma energy and colour can be far off if the moments are false.", "The lowest plasmon is taken as the first energy at which ε₁ rises through zero with an ε₂ under 2, or under 5 if that zero is sharp. The strongest peak of energy loss can lie far higher. Over 8 eV ε₁ often grazes zero, so the plasmon can be many eV wide, and another zero could have counted. Its energy hasn't been tested against measurement.", "The remaining notes are on the crystal's structure and ground state.", "r²SCAN puts the magnetic metals Cr, Fe and Co too low in energy beside many of their compounds, so one that has been made can seem unstable, most of all where that element is among its competing phases.", "r²SCAN can give a metal moments that are too large, or that the real one lacks, and can choose the wrong order."], "structure": {"cell": {"a": 3.796, "c": 17.776}, "sites": [["Sc", "3a", 0, 0, 0], ["Cr", "3b", 0, 0, 0.5], ["As", "6c", 0, 0, 0.2424]], "relaxed_in": "r²SCAN", "starting_structure": "a calculated one from the Alexandria database"}, "values": {"unscreened_plasma_energy_of_free_electrons_eV": 2.81, "polarisation_of_plasmon_and_onset": "none, as they are those of the mean ε", "lowest_plasmon_eV": 18.33, "interband_onset_eV": null, "reflectance_percent": {"450 nm": 43, "550 nm": 45, "633 nm": 45, "650 nm": 45}, "permittivity_at_633_nm": {"ε1": 9.2, "ε2": 16}, "interband_ε2": {"0.5 eV": 20, "0.75 eV": 18, "1 eV": 17, "1.25 eV": 15, "1.5 eV": 15, "2 eV": 16, "3 eV": 14, "5 eV": 9.9}, "colour_CIELAB": {"L*": 73, "a*": -1, "b*": 2, "C*": 2}, "sunlight_absorbed_by_an_opaque_piece_percent": 55, "daylight_through_a_10_nm_film_percent": 27, "width_of_hyperbolic_range_eV": 0.0, "absorption_of_a_small_sphere_in_water_um2_per_um3": {"400 to 700 nm": 13, "700 to 1350 nm": 5.3}, "mean_interband_ε2_from_800_to_2500_nm": 17}, "ground_state": {"method": "r²SCAN", "program": "dft", "energy_above_hull_meV_per_atom": 62, "magnetic_order": "ferromagnetic"}, "notes_on_the_results": {"notes": ["The free electrons' plasma energy is 2.81 eV (2.8 across c and 2.9 along c). The mean ε₁ first rises through zero at 0.54 eV, but with an ε₂ of 25 that is too damped to count as a plasmon. The lowest zero that is sharp, or has little loss, is the plasmon at 18.33 eV.", "Up to 8 eV, the mean ε₂ of the transitions between bands has a local peak of 20 at 0.6 eV. It is already over 1 at 0.3 eV, the lowest energy that is looked at, so no onset is given. A clear window, in which it stays under 1 just above the plasmon, is looked for only where the plasmon lies under 5 eV.", "The absorption of a small sphere of it in water has no strong, clear peak between 0.5 and 5 eV, but rises to 53 μm² per μm³ by 5 eV. The sphere's plasmon needs ε₁ near −3.5 and a small ε₂.", "From 4.32 eV to 4.52 eV, ε₁ is negative for one polarisation and positive for another. But to count as hyperbolic it has to be larger in size than ε₂ in both, and no such range is 0.05 eV wide. Within that stretch it comes nearest at 4.44 eV, where ε is −0.77 + 11i across c and 0.37 + 11i along c."]}, "run_times": {"this_property": ["r²SCAN single point with independent-particle optics (4 atoms, 3,136 k-points, 62 bands, k·p interpolation between the k-points, spin-polarised): 41 s on 16 vCPUs (AMD EPYC)."]}}